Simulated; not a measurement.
{"formula": "Mg2TiNbN4", "space_group": "P2/m", "property": "plasma frequency and Fermi velocity", "method": {"name": "r²SCAN", "program": "The DFT code and BoltzTraP2 26.3.1", "known_error": "In our tests on 28 metals, its plasma frequencies missed the measured ones by 13% in the median and were mostly too high, most of all in the magnets Fe and FeSn, at 1.7 and 2.6 times the measured."}, "notes": ["BoltzTraP2 interpolated the bands from 660 irreducible k-points. The sums over the Fermi surface are at 300 K, without spin–orbit coupling. The plasma frequency is Drude's, unscreened. All electrons are taken to have one mean free path λ, which isn't calculated. Correlations that make electrons heavier are left out."], "values": {"plasma_frequency_eV": 4.09, "rms_fermi_velocity_1e5_m_per_s": 5.04, "resistivity_times_mean_free_path_1e-16_ohm_m2": 15.6, "lowest_plasma_frequency_eV": 2.85, "highest_plasma_frequency_eV": 4.84, "resistivity_times_mean_free_path_along_best_axis_1e-16_ohm_m2": 11.6, "resistivity_times_mean_free_path_along_worst_axis_1e-16_ohm_m2": 28.8}, "structure": {"cell": {"a": 5.261, "b": 3.037, "c": 5.356, "beta": 108.95}, "sites": [["Mg", "1a", 0, 0, 0], ["Mg", "1e", 0.5, 0.5, 0], ["Ti", "1f", 0, 0.5, 0.5], ["Nb", "1g", 0.5, 0, 0.5], ["N", "2m", 0.2432, 0, 0.7341], ["N", "2n", 0.2505, 0.5, 0.2602]], "relaxed_in": "r²SCAN", "starting_structure": "a calculated one from the Alexandria database"}, "ground_state": {"method": "r²SCAN", "program": "dft", "energy_above_hull_meV_per_atom": 42, "magnetic_order": "none"}, "notes_on_the_results": {"notes": ["The plasma frequency is 4.84 eV along b, 4.30 along a and 2.85 normal to the ab plane, with a root mean square of 4.09. On their own k-mesh, these sums have 0.25 states per eV and atom at the Fermi level.", "The resistivity times λ is 11.6 × 10⁻¹⁶ Ω m² along b, 14.0 along a and 28.8 normal to the ab plane, with a harmonic mean of 15.6."]}, "run_times": {"this_property": ["r²SCAN single point with band energies, 3 runs (8 atoms, 560 k-points): from 7 s (bands at 273 k-points) to 9 s (bands at 660 k-points) on 16 vCPUs (AMD EPYC), summing to 23 s.", "BoltzTraP2, band interpolation and Boltzmann transport, 2 runs (8 atoms, 3 bands): 7 s (273 irreducible k-points) and 9 s (660 irreducible k-points) on 4 vCPUs (Intel Xeon).", "Together these used 7.2 vCPU-minutes."]}}